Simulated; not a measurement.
{"formula": "La8CoRuRh2", "space_group": "P2/m", "property": "surface energy and work function", "of": {"face": "(0 0 1)", "termination": "half a plane of Rh, with 2 La at 1.21 Å beneath it as cut"}, "method": {"name": "r²SCAN on a slab", "program": "dft", "known_error": "In our r²SCAN tests, work functions were 0.2 eV too low on average and up to 0.7 (37 faces of 16 crystals), and five elements' mean surface energies within 21% of measurement; compounds' are untested."}, "notes": ["The surface stress is rough: in our test on one face of a metal, it went from 0.8 to 1.9 N/m with the mesh and the thickness.", "The cut leaves half of one plane on each side, and a face that ends in a whole plane can have very different values.", "The cut breaks 10.5 La–La (3.82 to 4.04 Å) and 10.5 La–Rh (2.85 to 2.95 Å) bonds per nm², for the two new faces together.", "The slab is bare and stoichiometric. A learned potential (PET-OMat) chose its cut and starting positions, from which r²SCAN relaxed it, with its middle held. A reconstruction may have been missed, and no other thickness was tried.", "The remaining notes are on the crystal's structure and ground state.", "r²SCAN puts the magnetic metals Cr, Fe and Co too low in energy beside many of their compounds, so one that has been made can seem unstable, most of all where that element is among its competing phases."], "structure": {"cell": {"a": 6.724, "b": 8.476, "c": 6.755, "beta": 89.74}, "sites": [["La", "2m", 0.2807, 0, 0.3194], ["La", "2n", 0.2807, 0.5, 0.3218], ["La", "4o", 0.2079, 0.2446, 0.8272], ["Co", "1a", 0, 0, 0], ["Ru", "1b", 0, 0.5, 0], ["Rh", "2l", 0.5, 0.2483, 0.5]], "relaxed_in": "r²SCAN", "starting_structure": "a calculated one from the Alexandria database", "slab": {"atoms": 24, "thickness_A": 13.5, "surface_cell": {"a": 6.72, "b": 8.48, "gamma": 90.0}}}, "values": {"surface_energy_J_per_m2": 0.95, "work_function_eV": 3.13, "tensile_surface_stress_averaged_over_directions_N_per_m": 0.2, "outer_atoms_move_out_from_slab_middle_A": {"Rh": -0.42}}, "ground_state": {"method": "r²SCAN", "program": "dft", "energy_above_hull_meV_per_atom": 51, "magnetic_order": "none"}, "notes_on_the_results": {"notes": ["Another cut of this face gives 0.9 J/m², as the mean of its two sides."]}, "run_times": {"this_property": ["The learned potential PET-OMat, first guess at the structure, which DFT may not use (12 atoms): 13 s on 4 vCPUs (AMD EPYC).", "The learned potential PET-OMat, screening and relaxations of candidate slabs, 3 runs (at most 112 atoms): from 49 s (1 face) to 4.2 min (13 faces) on 16 vCPUs (AMD EPYC), summing to 6.3 min.", "r²SCAN relaxation in a fixed cell, 6 runs (cell with vacuum): from 68 s (24 atoms, 36 k-points, 5 steps) to 11 min (48 atoms, 18 k-points, 7 steps) on 16 vCPUs, summing to 26 min.", "r²SCAN single point, 10 runs: from 33 s (12 atoms, 576 k-points) to 3.5 min (48 atoms, 40 k-points, cell with vacuum) on 16 vCPUs, summing to 20 min.", "Together these used 14 vCPU-hours.", "These runs were for 6 cuts of its faces together."]}}